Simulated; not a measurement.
{"formula": "K2Mg2Si2O7", "space_group": "P-31m", "property": "orbital make-up of the electronic states", "method": {"name": "r²SCAN, with Löwdin's projections of the states", "program": "our DFT code", "known_error": "In our tests on 61 crystals, our DFT code and VASP agreed within 0.05 eV on a centre and 1 point on a share nine times in ten, but another choice of orbitals often changes a share by 10 to 60% of itself, and typically moves a centre by 0.1 eV, or by 0.3 for an early metal's d and 0.7 for a metal's p."}, "notes": ["Our DFT code projects the states on free atoms' orbitals, made orthogonal by Löwdin's method, and our own script averages over energy, so counts and shares are approximate.", "A shell's centre is the mean energy of the middle 80% of its filled states, over all its element's atoms, and its marks are the means around their 10% and 90% points. Its count includes its share of the bonds, so a formally empty shell has one too.", "What a shell has below the lowest energy that is counted, as in the 2s bands of N, O and F, is left out, so its count can be short.", "Energies are from the valence-band top, and states are counted down to −12 eV, or −17 for K 3p. A shell may have gaps between its marks, so its centre is a mean and needn't be a level. Weight in a distant band can pull a mark far out, and the centre too.", "The shares of the highest filled and the lowest empty state are means over any states that are degenerate with them. Those within 0.3 eV can differ, since a flatter band nearby can outweigh that state.", "The remaining notes are on the crystal's structure and ground state.", "The gap in r²SCAN is typically 20 to 30% too narrow, by our tests."], "caution": "Some of these results are doubtful; see the notes after them.", "structure": {"cell": {"a": 5.08, "c": 6.591}, "sites": [["K", "2c", "1/3", "2/3", 0], ["Mg", "2d", "1/3", "2/3", 0.5], ["Si", "2e", 0, 0, 0.2574], ["O", "1a", 0, 0, 0], ["O", "6k", 0.3106, 0, 0.319]], "relaxed_in": "r²SCAN", "starting_structure": "a calculated one from the Materials Project"}, "values": {"filled_shells": {"K 3p": {"electrons_per_atom": 5.9, "centre_eV": -11.86, "lower_mark_eV": -12.6, "upper_mark_eV": -11.3}, "Si 3p": {"electrons_per_atom": 0.9, "centre_eV": -3.71, "lower_mark_eV": -6.2, "upper_mark_eV": -1.7}, "O 2p": {"electrons_per_atom": 5.3, "centre_eV": -2.03, "lower_mark_eV": -4.8, "upper_mark_eV": -0.3}}, "shares_within_0.3_eV_of_the_valence_band_top_percent": {"O 2p": 98, "the rest": 2}, "shares_within_0.3_eV_of_the_conduction_band_bottom_percent": {"O 2p": 3, "the rest": 97}, "shares_of_the_highest_filled_state_percent": {"O 2p": 98, "the rest": 2}, "shares_of_the_lowest_empty_state_percent": {"O 2p": 1, "the rest": 99}}, "ground_state": {"method": "r²SCAN", "program": "our DFT code", "energy_above_hull_meV_per_atom": 12, "magnetic_order": "none"}, "notes_on_the_results": {"notes": ["The highest energy at which K 3p holds most of the states is −11.20 eV, and the next band begins 3.45 eV above that.", "The rest of the states lies in shells that aren't named, such as most elements' outer s, or in no orbital, as between the atoms. At the conduction-band bottom it is so large that the named shells are a poor description. Most metals' empty p shells aren't projected on, so their neighbours' counts and shares take in part of that weight."]}, "run_times": {"this_property": ["Our DFT code, r²SCAN single point with density of states (13 atoms, 144 k-points, 1,521-point k-mesh for the density of states): 11 s on 16 vCPUs (AMD EPYC)."]}}